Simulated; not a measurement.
{"formula": "LiIn", "space_group": "Fd-3m", "property": "the elastic constants, and the bulk, shear and Young's moduli, in a hybrid", "method": {"name": "small strains in a hybrid, starting from the crystal as relaxed in HSEsol", "program": "dft", "run_in": "HSEsol", "as_run": ["The DFT code strained the relaxed crystal in HSEsol. Its stresses are corrected for a coarse k-mesh by runs of r²SCAN. r²SCAN has next to no gap there, so that correction is rough."], "in_general": "The crystal is strained slightly along each independent direction, in the hybrid that relaxed it and its own magnetic order. Each cell's atoms are relaxed on a coarse k-mesh, and r²SCAN's change of stress on a fine one corrects for that, except in a magnetic or correlated insulator, or where a strain nearly closes r²SCAN's gap. The moduli are Hill's means at 0 K. The DFT code relaxes the crystal and each strained cell's atoms, and gives the stresses. Our own scripts combine them and fit the constants."}, "caution": "Some of these results are doubtful; see the notes after them.", "structure": {"origin_choice": 2, "cell": {"a": 6.747}, "sites": [["Li", "8a", 0.125, 0.125, 0.125], ["In", "8b", 0.375, 0.375, 0.375]], "relaxed_in": "HSEsol", "starting_structure": "a measured one from the Crystallography Open Database"}, "values": {"bulk_modulus_in_GPa": 43, "shear_modulus_in_GPa": 23, "Young's_modulus_in_GPa": 59}, "notes_on_the_results": {"notes": ["The DFT code strained the relaxed crystal in HSEsol. Its stresses are corrected for a coarse k-mesh by runs of r²SCAN. r²SCAN has next to no gap there, so that correction is rough.", "Elastic constants in GPa (atoms relaxed under strains of about 2%): C₁₁ = 55.1, C₁₂ = 36.7, C₄₄ = 42.0.", "A polycrystal, by Hill's mean: bulk modulus 42.8 GPa, shear modulus 23.1 GPa, Young's modulus 58.8 GPa, Poisson's ratio 0.27. The crystal is so anisotropic that the mean is only a rough guide, since Reuss's and Voigt's bounds put the shear modulus between 17.3 and 28.9 GPa.", "With 512 k-points on the coarse mesh in place of 343, the bulk and shear moduli are 42.8 and 23.3 GPa, and single strains' stiffnesses move by up to 3%.", "Held at the hybrid's lattice and not its own, and with its atoms relaxed, r²SCAN gives a bulk modulus of 46.6 GPa and a shear modulus of 22.6 GPa."], "on_the_method": {"caveats": ["With 512 k-points on the coarse mesh in place of 343, the bulk and shear moduli are 42.8 and 23.3 GPa, and single strains' stiffnesses move by up to 3%."]}}, "run_times": {"this_calculation": ["r²SCAN relaxation in a fixed cell for the elastic constants, 3 runs (4 atoms, 16×16×16 k-mesh): from 2 s (1 step) to 35 s (3 steps) on 16 vCPUs, summing to 51 s.", "HSEsol relaxation in a fixed cell for the elastic constants, 2 runs (4 atoms, 7×7×7 k-mesh): 78 s (4 steps) and 83 s (3 steps) on 16 vCPUs (Intel Xeon).", "r²SCAN single point for the elastic constants, 4 runs (4 atoms): from 4 s (7×7×7 k-mesh) to 4 s (8×8×8 k-mesh) on 4 vCPUs, summing to 16 s.", "r²SCAN single point for the elastic constants, 2 runs (4 atoms, 16×16×16 k-mesh): 10 to 13 s each on 16 vCPUs (Intel Xeon).", "HSEsol single point for the elastic constants, 2 runs (4 atoms, 8×8×8 k-mesh): 53 to 56 s each on 16 vCPUs.", "Together these used 93 vCPU-minutes."]}}